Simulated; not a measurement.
{"formula": "Ca2Al2O5", "space_group": "Ima2", "property": "point defect", "of": {"defect": "Li on Ca's site"}, "method": {"name": "HSE06 supercell at one k-point, with the atoms relaxed from where r²SCAN left them after a search in PBEsol, and corrected for its size, with r²SCAN's changes of energy in a larger supercell of 216 atoms", "program": "VASP 6.6.1, with our DFT code for the band gap and the permittivities, and pydefect 0.10.1 for the correction", "known_error": "Only two deep acceptors' levels were checked, which were 0.06 and 0.13 eV deeper than measured; it binds localised holes less deeply than our study in r²SCAN, by up to 2 eV in the widest gaps; those tests had no larger supercell and no relaxation in the hybrid."}, "notes": ["Charges from +1 to −1 were calculated, in a supercell of 90 atoms whose images lie 11.0 Å apart. There, at one mean-value k-point, away from Γ, VASP relaxed 29 defect structures with PBEsol, and then, with r²SCAN, the best at each charge that the defect held. A relaxation stops, often at its first step in the second functional, once it is predicted to gain under 4 meV more in the first or 8 meV in the second, and that gain is counted. One that runs out of steps may have up to 50 meV left. The size correction (after Kumagai and Oba) uses a static permittivity of 9.8 to 14.3 by axis.", "This Li has no valence electron left to give once the defect's charge is −1, so at +1 the further holes are on the host's atoms. Only the nearest neighbours are listed, so longer bonds may be left out.", "The remaining notes are on the crystal's structure and ground state.", "The measured crystal that matches it was made under high pressure, and may be only metastable at normal pressure.", "The gap in r²SCAN is typically 20 to 30% too narrow, by our tests."], "caution": "Some of these results are doubtful; see the notes after them.", "structure": {"cell": {"a": 14.374, "b": 5.404, "c": 5.228}, "sites": [["Ca", "8c", 0.1074, 0.0245, 0], ["Al", "4a", 0, 0, 0.4936], ["Al", "4b", 0.25, 0.5744, 0.0427], ["O", "4b", 0.25, 0.6365, 0.3791], ["O", "8c", 0.0104, 0.7477, 0.2447], ["O", "8c", 0.1412, 0.0562, 0.4792]], "relaxed_in": "r²SCAN", "starting_structure": "a measured one from the Crystallography Open Database"}, "values": {"host_band_gap_eV": 5.35, "stable_charges": null, "transition_levels": [{"charges": "+1/0", "above_valence_band_eV": null, "below_conduction_band_eV": null}, {"charges": "0/-1", "above_valence_band_eV": null, "below_conduction_band_eV": null}]}, "ground_state": {"method": "r²SCAN", "program": "our DFT code", "energy_above_hull_meV_per_atom": 0, "magnetic_order": "none"}, "notes_on_the_results": {"notes": ["VASP then relaxed the perfect cell and four of the defect's structures in HSE06, on the same lattice. The perfect cell's atoms moved by up to 0.01 Å, which gained 0.01 eV, and the defect's structures were given the same moves beforehand. The valence-band top is the perfect cell's highest level, moved by r²SCAN's step from its k-point to the true top. The gap of 5.35 eV is HSE06's by our DFT code on r²SCAN's structure, plus the 0.05 eV by which relaxing widened it at the cell's k-point.", "With r²SCAN, VASP also relaxed the states that are stable or nearly so in a larger supercell, of 216 atoms whose images lie 14.4 Å apart, and corrected them likewise. That changed their energies by −0.04 eV at 0 and 0.00 eV at −1. HSE06 wasn't run in that cell, and its energies at those charges are given the same changes.", "As the Fermi level rises through the gap, the defect's charge seems to go from +1 to 0, then −1. (+1/0) isn't settled: at a charge of 0, the study in r²SCAN, with self-interaction taken out, traps its hole, and the hybrid binds it less than that study does, and by under 0.6 eV if at all, starting from a structure from that study. The charge of +1 may not be stable at all, since the state at a charge of 0 may lie lower. (0/−1) isn't settled: at a charge of 0, the study in r²SCAN, with self-interaction taken out, traps its hole, and the hybrid binds it less than that study does, and by under 0.6 eV if at all, starting from a structure from that study. Whatever that state's energy, the charges +1 and −1 cross 0.40 eV above the valence-band top and 4.95 eV below the conduction-band bottom, so the acceptor level is at least that deep.", "Counting from the valence-band top, the study from r²SCAN's energies, in HSE06's gap of 5.30 eV on r²SCAN's structure, has (0/−1) at 1.09 eV. That study's energy at a charge of 0 isn't plain r²SCAN's, whose self-interaction tends to spread a carrier. The trapped hole's energy is taken from its orbital, as calculated in the same structure without that carrier.", "At a charge of −1, it has 6 O at 2.05 to 2.87 Å, where Ca had 8 O at 2.31 to 2.77 Å (of which 2 O are now 2.65 Å away), and lies 0.3 Å off the site. At a charge of +1, it has 5 O at 2.00 to 2.49 Å, where Ca had 8 O at 2.31 to 2.77 Å (of which 3 O are now 2.68 to 3.06 Å away), and lies 0.4 Å off the site, and one O atom has moved 1.1 Å towards the defect's site, and two O have formed a bond of 1.51 Å.", "The defect's own relaxation in HSE06 gained 0.04 eV at +1 and 0.00 eV at −1. With self-interaction taken out, the study in r²SCAN traps a hole 1.09 eV from the valence-band top, at a charge of 0. Methods can differ by half an eV or more on such a carrier, even on one structure.", "These further numbers aren't settled. A state at a charge of 0 isn't counted, since a carrier is bound less than in r²SCAN with its self-interaction taken out. If it is counted, then by HSE06's own states, at +1, 0 and −1, (+1/0) lies 0.28 eV above the valence-band top, and (0/−1) lies 0.53 eV above the valence-band top.", "No starting structure put a second hole into the first one's distortion, so a state with two may lie lower than any here, which would deepen its level or add one.", "HSE06 often makes so wide a gap too narrow, by a few tenths of an eV or, in the widest, by over 2 eV, so levels may lie further from one edge or both than is given, and one just inside the true gap may be missed."]}, "run_times": {"this_property": ["Our DFT code, r²SCAN single point (18 atoms, 72 k-points): 12 s on 4 vCPUs (AMD EPYC).", "Our DFT code, HSE06 single point with band energies (18 atoms, 32 k-points, bands at 2 k-points): 44 s on 16 vCPUs (AMD EPYC).", "Our DFT code, r²SCAN single point with band energies (18 atoms, 128 k-points, bands at 4 k-points): 16 s on 4 vCPUs (AMD EPYC).", "Our DFT code, r²SCAN DFPT Γ-point phonons, permittivity and Born charges with their ground state (18 atoms, 72 k-points, further k-points of its own for the field's response): 36 s on 16 vCPUs (AMD EPYC).", "pydefect, finite-size charge corrections, 42 runs: 2 to 5 s each on 4 vCPUs (AMD EPYC), summing to 1.8 min.", "Its runs, timed or not, include those on the perfect crystal, and the semilocal search for the defect's structures."]}}